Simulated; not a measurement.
{"material": "amorphous SiO₂/largely crystalline HfO₂ with an oxide layer of 50% Sn and 50% Ti, at 10.9×10¹⁴ cations/cm²", "family": "thinner and thicker dipole layers between amorphous silica and largely crystalline hafnia", "design": {"dopant": "Ti", "codopant": "Sn", "share": 50, "cations": 12}, "added_cations_1e14_per_cm2": {"Sn": 5.44, "Ti": 5.44}, "method": "Learned potentials made this structure. NEP89 quenched the two films, and PET-MAD relaxed them, and then, with every mass set to 25 u, melted the middle of the stack at 5000 K, held it at 3200 K for 4.5 ps, cooled it to 1400 K in 9 ps and then to 100 K, and relaxed it. r²SCAN at 500 eV (PAW, Γ point, dipole correction) then relaxed it for up to 12 steps, towards 0.12 eV/Å. Atoms tagged 0 stayed where the potentials put them, and those tagged 2 moved as one body. The undoped stacks' and crystalline oxides' values were calculated beforehand in the DFT code, with the same PAW files. A threshold shift is the vacuum step of a blank, which is the same stack with a layer of HfO₂, less this stack's. The blank's layer has as many cations as this one. What HSE06 adds to the blank is taken from a blank with eight. No cell was tested for whether bonds still join the silica to the hafnia.", "check_against_measurements": "At this dose the method failed its check. With La, Al and Y, mean shifts from the blank were 0.37 V off, where predicting no shift gives 0.29, though the three came out in the measured order. From the stack with no layer, which wasn't the check's zero, they were 0.20 V off. The measured values were interpolated or scaled from other doses, and the other elements and quantities are unchecked at this one. No measured shift was compared for Sn. Measured with Ti alone, in other stacks: about +0.25 V for 1 nm of its oxide (Maeng et al., Applied Physics Letters 96, 082905, 2010).", "limits": "There is no silicon channel, gate metal or fixed charge, and the layer was put at the interface by hand. The potentials have no explicit long-range electrostatics. PET-MAD's energies favour large dipoles more than r²SCAN's do, so it probably exaggerates differences between layers. The slab's free faces can set its gap. The melt's height is fixed by an assumed volume for each oxide, which the added thickness mostly repeats.", "note": "This is one small glass. Its step scatters from glass to glass by 0.6 to 1.2 V, depending on the layer, so only the mean of many is a prediction. A state's shares are as the DFT code divides it among the atoms, and another division would give other shares.", "zero_of_the_shifts": "The blank only adds HfO₂ to HfO₂, which should shift nothing, yet its vacuum step lies 0.41 ± 0.05 V from that of the stack with no layer, for an unknown cause. So the zero of these shifts is unsure by about that much, and those from the blank were mostly more negative than the measured ones. This layer's mean shift is negative from the blank and positive from the stack with no layer, so the calculation doesn't show which way it moves a threshold.", "threshold_shift_of_all_cells_V": {"mean": -0.137, "standard_error": 0.065, "cells": 120, "mean_from_the_stack_with_no_layer": 0.294}, "r2SCAN": {"vacuum_step_hafnia_less_silica_eV": -0.805, "slab_gap_eV": 1.73, "highest_filled_state_shares": {"O": 0.94, "Si": 0.0, "Hf": 0.06, "Ti": 0.0, "Sn": 0.0}, "lowest_empty_state_shares": {"O": 0.54, "Si": 0.05, "Hf": 0.0, "Ti": 0.03, "Sn": 0.38}, "threshold_shift_V": -0.338, "largest_force_left_eV_per_angstrom": 0.201, "dopants": {"Sn": {"effective_coordination_number": 5.0, "oxygen_bond_angstrom": 2.035, "share_of_its_oxygens_on_Si": 0.31, "share_of_its_oxygens_on_Hf": 0.5}, "Ti": {"effective_coordination_number": 4.58, "oxygen_bond_angstrom": 1.892, "share_of_its_oxygens_on_Si": 0.22, "share_of_its_oxygens_on_Hf": 0.48}}, "Si_O_Si_bridges": 41, "oxygens_on_one_Si": 14, "O_O_bonds": 0}, "structure_from_the_learned_potentials": {"cell_angstrom": [10.5, 10.5, 31.0], "elements": "O O O O O O Si O Si Si Si O O O O O Si Si Si O O O O O O Si Si Si O O O Si O O O O Si O O O O Si O O O O Si Si O O Si Si O O Si O O O O O Si Si Si Si O O O Si O O O Si O O Hf O O Hf O Hf O O O Hf O Hf O O O O Hf O Hf Hf Hf Hf O O O O O O Hf O O O Hf O Hf O O O O Hf O O Hf Hf O O O Hf O O Hf O Hf O O O Hf Hf O O O Hf Hf O O O O Hf O O O O O O Ti O Sn O O O O Ti O O Sn Sn O O O O Ti Ti O O O O Sn O Ti O O Sn Sn Ti O O", "tags": "101110011011010001010010011000100001011110010000100011110011111001010101211122122221221112212111211211222111121122221212211221122111221221112221111111111111111111111111111111111111", "positions_angstrom": [[8.026, 2.339, 10.479], [5.072, 6.774, 6.762], [5.817, 5.95, 10.065], [4.918, 5.151, 12.963], [2.092, 8.6, 11.797], [7.881, 7.636, 6.425], [1.552, 8.604, 6.767], [6.011, 8.693, 10.932], [4.27, 5.577, 9.997], [4.148, 9.952, 6.6], [7.145, 9.812, 11.325], [1.11, 6.732, 10.077], [2.979, 3.093, 6.669], [1.832, 0.81, 12.07], [3.766, 5.393, 8.492], [9.77, 1.144, 8.856], [4.413, 2.364, 6.901], [3.412, 1.12, 12.165], [8.202, 1.289, 9.26], [3.99, 4.178, 10.707], [1.189, 4.68, 8.251], [5.832, 3.13, 6.593], [5.882, 6.847, 16.21], [2.469, 7.542, 7.632], [9.342, 5.638, 5.704], [8.644, 2.944, 14.727], [1.769, 7.084, 18.224], [9.357, 4.074, 6.15], [6.7, 7.83, 8.616], [0.802, 9.751, 7.631], [9.938, 4.85, 10.221], [0.252, 5.694, 9.112], [4.373, 0.968, 6.052], [9.897, 6.681, 8.111], [2.63, 5.498, 6.169], [7.926, 6.954, 10.906], [3.447, 0.871, 9.054], [0.203, 9.687, 13.143], [0.498, 9.949, 10.297], [6.124, 3.193, 11.956], [9.596, 6.758, 12.817], [7.42, 2.819, 6.872], [1.883, 1.278, 8.87], [1.842, 6.03, 12.57], [0.444, 3.66, 6.062], [4.423, 2.023, 8.489], [1.805, 4.212, 6.794], [0.62, 0.262, 8.87], [6.708, 0.666, 12.097], [3.784, 10.035, 8.192], [9.432, 7.019, 6.571], [6.34, 7.835, 7.039], [4.044, 0.278, 13.406], [1.848, 0.797, 15.265], [6.577, 7.363, 10.138], [9.258, 4.474, 14.634], [8.34, 2.939, 5.464], [7.462, 1.465, 7.806], [3.59, 6.833, 10.733], [3.898, 0.756, 10.632], [4.662, 3.81, 12.138], [8.177, 7.403, 12.467], [2.11, 7.072, 11.294], [3.541, 6.37, 7.217], [8.438, 3.956, 7.548], [7.746, 10.348, 9.895], [2.795, 9.296, 5.894], [7.323, 2.164, 11.951], [5.598, 9.187, 6.474], [8.333, 2.51, 13.173], [0.24, 7.899, 6.028], [1.085, 9.892, 11.815], [7.75, 3.049, 23.517], [5.925, 3.163, 20.011], [2.016, 6.816, 21.457], [6.985, 6.911, 13.481], [7.749, 10.05, 23.518], [3.911, 1.295, 24.015], [8.06, 0.632, 17.513], [1.246, 6.544, 25.11], [7.794, 1.297, 25.475], [10.278, 6.546, 23.716], [10.277, 3.046, 23.718], [7.362, 3.123, 21.462], [2.541, 4.795, 25.486], [1.246, 3.044, 25.11], [2.797, 7.087, 19.561], [1.161, 1.055, 21.278], [8.461, 2.807, 19.683], [7.793, 4.796, 25.473], [6.501, 3.043, 25.104], [3.695, 8.252, 21.86], [9.163, 4.795, 24.002], [2.294, 2.874, 21.346], [4.708, 4.717, 19.96], [7.657, 9.922, 21.389], [0.1, 1.294, 25.53], [1.102, 8.533, 21.492], [6.23, 9.98, 19.702], [5.354, 1.294, 25.536], [5.838, 1.461, 18.149], [3.649, 10.123, 19.93], [1.247, 10.043, 25.11], [0.099, 4.796, 25.532], [2.5, 6.548, 23.529], [9.081, 10.134, 19.958], [9.84, 4.782, 19.669], [8.825, 4.705, 21.689], [5.01, 1.283, 20.063], [10.276, 10.044, 23.719], [7.683, 8.623, 17.833], [3.645, 1.315, 21.95], [5.024, 10.044, 23.723], [6.5, 6.543, 25.104], [2.541, 1.298, 25.487], [5.353, 8.293, 25.535], [4.861, 8.375, 20.09], [9.164, 1.295, 24.003], [0.568, 5.794, 20.802], [2.498, 3.049, 23.527], [7.751, 6.548, 23.517], [7.445, 6.534, 21.334], [10.265, 9.969, 16.209], [2.541, 8.297, 25.484], [3.913, 8.294, 24.013], [8.753, 8.222, 21.943], [9.563, 9.485, 18.018], [5.353, 4.794, 25.535], [7.793, 8.296, 25.472], [0.558, 3.23, 20.296], [2.376, 10.006, 21.469], [3.222, 3.77, 16.578], [0.099, 8.293, 25.532], [5.024, 3.044, 23.723], [4.925, 8.594, 18.058], [6.5, 10.043, 25.105], [9.164, 8.294, 24.002], [5.399, 9.974, 16.055], [8.914, 1.383, 21.899], [3.98, 5.066, 15.216], [5.025, 6.543, 23.721], [3.911, 4.794, 24.014], [2.498, 10.05, 23.528], [3.32, 4.812, 21.576], [8.155, 9.041, 12.34], [8.342, 6.24, 19.504], [1.492, 4.741, 15.513], [0.775, 5.731, 18.107], [5.496, 6.257, 14.365], [3.474, 2.713, 19.843], [1.087, 9.369, 14.899], [3.011, 9.297, 15.722], [6.843, 4.668, 17.834], [2.86, 7.083, 16.978], [9.842, 2.081, 15.385], [3.899, 0.459, 15.232], [7.361, 2.841, 15.699], [0.136, 0.817, 18.328], [7.529, 2.719, 17.71], [10.214, 5.1, 16.352], [9.464, 3.829, 17.709], [0.702, 8.306, 18.305], [0.91, 7.398, 15.01], [3.646, 2.66, 12.649], [6.485, 10.124, 17.683], [0.579, 1.435, 16.526], [5.692, 6.522, 19.742], [4.141, 7.468, 14.337], [3.956, 4.632, 18.153], [6.336, 8.294, 21.5], [2.456, 6.257, 14.585], [1.596, 2.742, 17.146], [4.396, 8.147, 16.421], [6.404, 1.213, 21.553], [6.263, 4.899, 21.703], [10.024, 1.454, 20.155], [10.285, 4.948, 12.285], [7.278, 6.397, 17.698], [8.745, 6.407, 16.722], [4.099, 2.102, 15.91]]}, "structure_after_r2SCAN": {"cell_angstrom": [10.5, 10.5, 31.0], "elements": "O O O O O O Si O Si Si Si O O O O O Si Si Si O O O O O O Si Si Si O O O Si O O O O Si O O O O Si O O O O Si Si O O Si Si O O Si O O O O O Si Si Si Si O O O Si O O O Si O O Hf O O Hf O Hf O O O Hf O Hf O O O O Hf O Hf Hf Hf Hf O O O O O O Hf O O O Hf O Hf O O O O Hf O O Hf Hf O O O Hf O O Hf O Hf O O O Hf Hf O O O Hf Hf O O O O Hf O O O O O O Ti O Sn O O O O Ti O O Sn Sn O O O O Ti Ti O O O O Sn O Ti O O Sn Sn Ti O O", "tags": "101110011011010001010010011000100001011110010000100011110011111001010101211122122221221112212111211211222111121122221212211221122111221221112221111111111111111111111111111111111111", "positions_angstrom": [[7.884, 2.416, 10.353], [5.072, 6.774, 6.762], [5.813, 5.963, 10.084], [4.745, 5.18, 12.801], [2.07, 8.564, 11.783], [7.881, 7.636, 6.425], [1.552, 8.604, 6.767], [5.894, 8.714, 10.865], [4.288, 5.509, 9.994], [4.148, 9.952, 6.6], [6.967, 9.883, 11.269], [1.052, 6.792, 10.03], [2.979, 3.093, 6.669], [1.812, 0.794, 11.993], [3.766, 5.393, 8.492], [9.77, 1.144, 8.856], [4.413, 2.364, 6.901], [3.397, 1.069, 12.102], [8.202, 1.289, 9.26], [4.114, 4.036, 10.586], [1.189, 4.68, 8.251], [5.832, 3.13, 6.593], [5.749, 6.854, 16.005], [2.469, 7.542, 7.632], [9.342, 5.638, 5.704], [8.742, 2.934, 14.322], [1.62, 7.089, 17.93], [9.357, 4.074, 6.15], [6.7, 7.83, 8.616], [0.802, 9.751, 7.631], [10.006, 4.845, 10.35], [0.252, 5.694, 9.112], [4.373, 0.968, 6.052], [9.897, 6.681, 8.111], [2.63, 5.498, 6.169], [7.906, 7.08, 10.912], [3.447, 0.871, 9.054], [0.118, 9.695, 13.022], [0.494, 9.896, 10.244], [6.21, 3.319, 12.129], [9.484, 7.085, 12.865], [7.42, 2.819, 6.872], [1.883, 1.278, 8.87], [1.594, 5.979, 12.484], [0.444, 3.66, 6.062], [4.423, 2.023, 8.489], [1.805, 4.212, 6.794], [0.62, 0.262, 8.87], [6.437, 0.764, 11.909], [3.784, 10.035, 8.192], [9.432, 7.019, 6.571], [6.34, 7.835, 7.039], [4.009, 0.177, 13.295], [1.788, 0.811, 15.108], [6.533, 7.39, 10.128], [9.381, 4.462, 13.877], [8.34, 2.939, 5.464], [7.462, 1.465, 7.806], [3.524, 6.684, 10.784], [3.907, 0.699, 10.598], [4.665, 3.766, 12.09], [8.01, 7.588, 12.481], [2.056, 7.051, 11.259], [3.541, 6.37, 7.217], [8.438, 3.956, 7.548], [7.744, 10.36, 9.912], [2.795, 9.296, 5.894], [7.25, 2.164, 11.835], [5.598, 9.187, 6.474], [8.462, 2.212, 12.899], [0.24, 7.899, 6.028], [1.068, 9.873, 11.754], [7.484, 3.042, 23.2], [5.715, 3.156, 19.698], [1.782, 6.835, 21.168], [6.841, 6.942, 13.381], [7.483, 10.044, 23.2], [3.645, 1.289, 23.697], [7.934, 0.667, 17.151], [0.98, 6.538, 24.792], [7.527, 1.291, 25.157], [10.012, 6.54, 23.398], [10.011, 3.04, 23.4], [7.128, 3.098, 21.149], [2.274, 4.788, 25.168], [0.98, 3.038, 24.792], [2.607, 7.09, 19.266], [0.932, 1.058, 20.996], [8.255, 2.796, 19.359], [7.527, 4.79, 25.155], [6.234, 3.037, 24.786], [3.446, 8.256, 21.548], [8.897, 4.789, 23.684], [2.074, 2.881, 21.048], [4.517, 4.718, 19.763], [7.438, 9.91, 21.085], [-0.166, 1.288, 25.213], [0.868, 8.543, 21.101], [6.041, 9.971, 19.396], [5.087, 1.287, 25.218], [5.735, 1.462, 17.845], [3.447, 10.121, 19.611], [0.98, 10.037, 24.793], [-0.167, 4.79, 25.214], [2.233, 6.542, 23.211], [8.865, 10.15, 19.631], [9.62, 4.77, 19.444], [8.582, 4.705, 21.338], [4.782, 1.292, 19.776], [10.01, 10.038, 23.401], [7.581, 8.653, 17.507], [3.416, 1.312, 21.615], [4.758, 10.038, 23.405], [6.234, 6.537, 24.786], [2.274, 1.292, 25.169], [5.087, 8.287, 25.218], [4.641, 8.364, 19.83], [8.897, 1.289, 23.685], [0.362, 5.772, 20.525], [2.232, 3.043, 23.209], [7.484, 6.542, 23.199], [7.195, 6.549, 21.023], [10.078, 10.089, 15.924], [2.275, 8.291, 25.166], [3.646, 8.288, 23.695], [8.509, 8.204, 21.585], [9.426, 9.514, 17.732], [5.087, 4.788, 25.217], [7.526, 8.29, 25.154], [0.338, 3.22, 20.009], [2.148, 10.009, 21.149], [3.165, 3.721, 16.409], [-0.167, 8.287, 25.214], [4.758, 3.038, 23.405], [4.767, 8.583, 17.806], [6.234, 10.037, 24.787], [8.898, 8.288, 23.684], [5.283, 9.933, 15.808], [8.657, 1.382, 21.577], [3.881, 5.054, 15.063], [4.758, 6.537, 23.403], [3.645, 4.788, 23.696], [2.232, 10.044, 23.21], [3.089, 4.815, 21.309], [7.918, 9.203, 12.39], [8.134, 6.239, 19.146], [1.361, 4.682, 15.282], [0.626, 5.749, 17.844], [5.333, 6.24, 14.205], [3.27, 2.742, 19.548], [0.966, 9.377, 14.784], [2.874, 9.281, 15.562], [6.702, 4.617, 17.468], [2.721, 7.018, 16.685], [9.981, 2.327, 15.126], [3.781, 0.458, 15.087], [7.48, 3.058, 15.302], [0.004, 0.831, 18.086], [7.433, 2.701, 17.353], [10.133, 5.097, 16.158], [9.349, 3.796, 17.427], [0.58, 8.333, 17.902], [0.748, 7.401, 14.842], [3.665, 2.6, 12.575], [6.362, 10.13, 17.451], [0.533, 1.493, 16.363], [5.512, 6.525, 19.477], [4.002, 7.471, 14.139], [3.869, 4.666, 17.902], [6.084, 8.31, 21.232], [2.362, 6.32, 14.663], [1.555, 2.74, 17.048], [4.34, 8.206, 16.166], [6.159, 1.206, 21.242], [6.026, 4.888, 21.4], [9.807, 1.454, 19.89], [10.129, 5.383, 12.251], [7.157, 6.323, 17.397], [8.586, 6.307, 16.289], [4.09, 2.104, 15.7]]}, "run_times": ["melt and quench of 2 cells with the learned potential PET-MAD, 64 runs (180 atoms): 2,502 to 6,397 s each on 4 vCPUs (AMD EPYC, Intel Xeon).", "r²SCAN relaxation, 127 runs (180 atoms): 124 to 801 s each on 16 vCPUs (AMD EPYC, Intel Xeon).", "HSE06 single point, 4 runs (180 atoms): 538 to 1,555 s each on 16 vCPUs (AMD EPYC, Intel Xeon)."]}